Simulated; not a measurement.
{"material": "MgAg on α-Ga₂O₃(0001)", "family": "contacts to zinc oxide and gallium oxide", "design": {"semiconductor": "alpha-Ga2O3", "face": "(0001)", "contact": "MgAg"}, "name": "MgAg on α-Ga₂O₃(0001)", "semiconductor": "alpha-Ga2O3", "semiconductor_face": "(0001)", "contact": "MgAg", "contact_structure": "relaxed from COD 1509456", "contact_space_group": "Pm-3m", "spin": "none, so any magnetic order is left out", "terminating_element": null, "segregated_element": null, "method": "Periodic cells of alternating semiconductor and contact, each with two interfaces and its own orientation of the contact, which takes the strain. The learned potential PET-MAD chose each cell's endings and arrangement. Our DFT code then relaxed all but the semiconductor's middle in r²SCAN (PAW, 480 eV). A barrier joins r²SCAN's Fermi level to the bulk's HSE06 band edges through the electrostatic potential in that middle, with spin–orbit coupling in the valence edge. It and the interface energy are means of the cell's two interfaces. The interface energy is against the bulk semiconductor and the strained contact, whose strain energy is the learned potential's, at the chemical potentials given, which are in the middle of any range that is left free, and against the pure element for any added atoms. That with no reservoir has each cell at the potentials that favour it least, of those that the two crystals allow. A relaxation has settled once its forces are under 0.12 eV/Å and the next step promises under 0.03 eV, or once they are under 0.35 eV/Å and two steps have gained under 0.03 eV.", "check_against_measurements": {"summary": "This method failed its comparison with measurements on such contacts. Against published electron barriers of 28 contacts on ZnO and β-Ga₂O₃, it was 0.57 eV off (root mean square), and 0.28 eV too low on average. The difference between two contacts was 0.75 eV off, which is worse than the 0.25 eV of predicting none, as it makes barriers vary with the metal far more than measured ones do. Compounds and interface energies are unchecked. That comparison came before the search was made to favour stoichiometric faces, and a rerun of most of its cases was still worse than predicting none. The calculated gaps of ZnO and β-Ga₂O₃ are only 2.50 and 4.19 eV, against a measured 3.35 (as quoted in Allen's thesis, University of Canterbury, 2008) and 4.88 (as quoted by Mock et al., Physical Review B 96, 245205, 2017), so hole barriers are probably too low. So these values are this method's, and aren't known to be a real contact's.", "properties": {}}, "notes": ["every interface is clean and at 0 K; the search lets the outer 3 to 4 Å of each crystal mix, which for a reactive metal can take up most or all of the contact, as that may be only 11 Å thick", "the search is short and can miss the lowest arrangement, and the barriers have no image lowering or band bending", "the k-mesh is shifted to leave out the zone's centre, so states at a band's very edge aren't sampled; a negative barrier means that the Fermi level lies in the band, and its size is rough", "VASP supplied the band edges' small steps from the k-mesh to the true extrema, and the spin–orbit shift", "in choosing the cells, any more or less O than a stoichiometric face has was priced at whichever end of the semiconductor's range of chemical potentials favours it least"], "caution": "Some of these results are doubtful; see the notes after them.", "electron_barrier_eV": -0.01, "hole_barrier_eV": 4.64, "hse06_band_gap_eV": 4.62, "interface_energy_J_per_m2": -3.88, "interface_energy_with_no_reservoir_J_per_m2": -1.37, "values_are": "means over the cells", "cells_without_a_result": 0, "barrier_standard_error_eV": 0.73, "barrier_standard_error_is": "from the difference between a cell's two interfaces", "chemical_potentials_against_the_elements_eV": {"Ga": -2.59, "O": -1.72, "Mg": -0.21, "Ag": -0.21}, "cells": [{"contact_face": "(111)", "contact_strains_percent": [6.7, 6.7], "area_angstrom2": 43.0, "formula": "Ag12Ga40Mg16O67", "electron_barrier_eV": -0.55, "hole_barrier_eV": 5.17, "interface_energy_J_per_m2": -3.89, "rough_electron_barriers_at_the_semiconductors_upper_and_lower_faces_from_the_field_in_its_middle_eV": [-0.87, -0.22], "k_mesh": [6, 4, 1], "largest_force_eV_per_angstrom": 0.091, "relaxation_settled": true, "thickest_mixed_layer_angstrom": 2.8, "contact_atoms": 28, "contact_atoms_over_3.6_angstrom_from_the_semiconductors": 14, "structure_from_the_learned_potential": {"lattice_angstrom": [[4.984, 0.0, 0.0], [0.0, 8.633, 0.0], [0.432, -5.958, 35.367]], "species": ["Ag", "Ag", "Ag", "Ag", "O", "Mg", "Mg", "Mg", "Mg", "O", "O", "O", "O", "O", "O", "Mg", "Ga", "Ga", "Ga", "Ga", "O", "O", "O", "O", "O", "O", "Ga", "Ga", "Ga", "Ga", "O", "O", "O", "O", "O", "O", "Ga", "Ga", "Ga", "Ga", "O", "O", "O", "O", "O", "O", "Ga", "Ga", "Ga", "Ga", "O", "O", "O", "O", "O", "O", "Ga", "Ga", "Ga", "Ga", "O", "O", "O", "O", "O", "O", "Ga", "Ga", "Ga", "Ga", "O", "O", "O", "O", "O", "O", "Ga", "Ga", "Ga", "Ga", "O", "O", "O", "O", "O", "O", "Ga", "Ga", "Ga", "Ga", "O", "O", "O", "O", "O", "O", "Ga", "Ga", "Ga", "Ga", "O", "O", "O", "O", "O", "O", "Ga", "Ga", "Ga", "Ga", "Mg", "O", "O", "O", "O", "O", "O", "Mg", "Mg", "Mg", "Mg", "Ag", "Ag", "Ag", "Ag", "Mg", "Mg", "Ag", "Ag", "Mg", "Mg", "Ag", "Ag", "Mg", "Mg"], "cartesian_positions_angstrom": [[0.38, 2.379, -15.334], [3.029, 6.505, -15.432], [2.993, 9.458, -15.462], [0.501, 5.148, -15.232], [1.201, -0.013, -13.439], [1.893, 1.839, -12.98], [4.322, 4.108, -12.762], [2.358, 7.124, -12.656], [0.049, 8.588, -11.833], [3.42, 5.667, -11.694], [3.279, 2.701, -11.637], [0.644, 4.198, -11.314], [3.197, 8.422, -11.268], [0.881, 1.562, -11.235], [1.027, 7.049, -11.164], [2.45, 4.271, -10.687], [4.905, 5.754, -10.462], [2.561, 1.36, -10.374], [0.056, 2.818, -10.034], [2.425, 7.239, -9.813], [4.072, 4.359, -9.21], [1.779, 2.84, -9.109], [1.586, 5.65, -9.07], [4.036, 1.441, -9.073], [4.202, 7.016, -9.027], [1.735, 0.144, -8.943], [4.966, 0.003, -8.149], [2.497, 4.293, -8.009], [4.986, 5.77, -7.585], [2.486, 1.43, -7.554], [0.779, 7.315, -6.794], [0.932, 4.315, -6.782], [0.751, 1.327, -6.775], [3.482, 8.623, -6.782], [3.263, 5.614, -6.749], [3.242, 2.985, -6.744], [0.0, 2.871, -5.898], [2.497, 7.194, -5.902], [4.985, -0.001, -5.301], [2.498, 4.316, -5.235], [1.745, 8.51, -4.531], [4.222, 1.566, -4.517], [1.512, 2.872, -4.515], [4.241, 4.187, -4.508], [1.726, 5.888, -4.52], [4.01, 7.186, -4.518], [2.492, 1.439, -3.657], [0.0, 5.755, -3.657], [0.0, 2.878, -3.064], [2.492, 7.194, -3.064], [0.757, 4.445, -2.24], [3.249, 2.75, -2.24], [0.979, 1.439, -2.24], [3.249, 0.128, -2.24], [0.757, 7.066, -2.24], [3.471, 5.755, -2.24], [2.492, 4.316, -1.417], [0.0, 0.0, -1.417], [2.492, 1.439, -0.823], [0.0, 5.755, -0.823], [4.228, 1.311, 0.0], [1.736, 3.006, 0.0], [4.005, 4.316, 0.0], [1.736, 5.627, 0.0], [4.228, 7.322, 0.0], [1.513, 8.633, 0.0], [0.0, 2.878, 0.823], [2.492, 7.194, 0.823], [2.492, 4.316, 1.417], [4.984, 8.633, 1.417], [3.249, 5.884, 2.24], [0.757, 4.188, 2.24], [3.471, 2.878, 2.24], [0.757, 1.567, 2.24], [3.249, 8.505, 2.24], [0.979, 7.194, 2.24], [0.0, 5.755, 3.064], [2.492, 1.439, 3.064], [0.0, 2.878, 3.657], [2.492, 7.194, 3.657], [1.726, 2.74, 4.524], [4.243, 4.447, 4.516], [1.51, 5.761, 4.529], [4.228, 7.07, 4.531], [1.738, 0.121, 4.548], [4.008, 1.451, 4.541], [2.499, 4.311, 5.209], [4.98, 8.636, 5.315], [0.002, 5.769, 5.905], [2.488, 1.43, 5.904], [3.234, 5.66, 6.746], [3.251, 3.018, 6.755], [3.492, 0.015, 6.791], [0.755, 7.302, 6.81], [0.782, 1.328, 6.818], [0.923, 4.303, 6.802], [2.501, 7.218, 7.588], [4.951, 2.862, 7.586], [2.491, 4.345, 7.973], [0.005, 8.63, 8.172], [1.748, 8.504, 8.995], [4.246, 1.609, 9.041], [4.021, 7.193, 9.084], [1.778, 5.776, 9.121], [4.133, 4.266, 9.167], [1.632, 2.961, 9.164], [2.489, 1.377, 9.892], [0.044, 5.825, 10.012], [2.563, 7.302, 10.449], [0.031, 2.832, 10.456], [2.478, 4.322, 10.534], [3.25, 0.214, 11.29], [0.846, 7.112, 11.261], [1.035, 1.528, 11.33], [0.707, 4.47, 11.382], [3.268, 5.834, 11.559], [3.447, 2.938, 11.518], [5.001, 8.64, 12.119], [2.533, 1.609, 12.647], [1.581, 5.988, 12.708], [4.206, 4.37, 12.73], [3.434, 9.229, 15.019], [0.853, 4.892, 15.076], [3.298, 3.446, 15.118], [0.958, 7.843, 14.863], [0.854, 2.025, 15.202], [3.48, 6.379, 15.11], [3.982, 7.822, 17.451], [1.472, 3.511, 17.627], [3.915, 2.041, 17.584], [1.399, 6.409, 17.46], [1.472, 0.613, 17.654], [3.976, 4.944, 17.483], [0.918, 2.06, 20.236], [3.36, 6.369, 19.837]]}, "structure_relaxed_in_r2scan": {"lattice_angstrom": [[4.984, 0.0, 0.0], [0.0, 8.633, 0.0], [0.361, -6.114, 35.361]], "species": ["Ag", "Ag", "Ag", "Ag", "O", "Mg", "Mg", "Mg", "Mg", "O", "O", "O", "O", "O", "O", "Mg", "Ga", "Ga", "Ga", "Ga", "O", "O", "O", "O", "O", "O", "Ga", "Ga", "Ga", "Ga", "O", "O", "O", "O", "O", "O", "Ga", "Ga", "Ga", "Ga", "O", "O", "O", "O", "O", "O", "Ga", "Ga", "Ga", "Ga", "O", "O", "O", "O", "O", "O", "Ga", "Ga", "Ga", "Ga", "O", "O", "O", "O", "O", "O", "Ga", "Ga", "Ga", "Ga", "O", "O", "O", "O", "O", "O", "Ga", "Ga", "Ga", "Ga", "O", "O", "O", "O", "O", "O", "Ga", "Ga", "Ga", "Ga", "O", "O", "O", "O", "O", "O", "Ga", "Ga", "Ga", "Ga", "O", "O", "O", "O", "O", "O", "Ga", "Ga", "Ga", "Ga", "Mg", "O", "O", "O", "O", "O", "O", "Mg", "Mg", "Mg", "Mg", "Ag", "Ag", "Ag", "Ag", "Mg", "Mg", "Ag", "Ag", "Mg", "Mg", "Ag", "Ag", "Mg", "Mg"], "cartesian_positions_angstrom": [[0.399, 2.568, -15.3], [3.033, 6.667, -15.433], [3.03, 9.659, -15.511], [0.481, 5.343, -15.165], [1.249, -0.016, -13.452], [1.921, 1.822, -13.028], [4.352, 4.126, -12.792], [2.344, 7.092, -12.718], [0.044, 8.588, -11.925], [3.371, 5.701, -11.556], [3.35, 2.713, -11.481], [0.634, 4.209, -11.276], [3.221, 8.42, -11.254], [0.895, 1.553, -11.246], [1.007, 7.064, -11.174], [2.434, 4.256, -10.636], [4.911, 5.764, -10.455], [2.548, 1.329, -10.373], [0.008, 2.795, -10.087], [2.445, 7.208, -9.894], [4.09, 4.361, -9.125], [1.751, 2.821, -9.07], [1.585, 5.649, -9.048], [4.022, 1.425, -9.029], [4.198, 7.009, -8.997], [1.737, 0.104, -8.943], [4.969, -0.02, -8.173], [2.487, 4.277, -7.999], [4.971, 5.742, -7.614], [2.487, 1.416, -7.583], [0.76, 7.292, -6.77], [0.936, 4.314, -6.747], [0.755, 1.31, -6.758], [3.482, 8.619, -6.754], [3.261, 5.597, -6.716], [3.227, 2.969, -6.714], [-0.004, 2.858, -5.91], [2.489, 7.187, -5.918], [4.983, -0.009, -5.324], [2.497, 4.314, -5.244], [1.737, 8.502, -4.506], [4.228, 1.56, -4.497], [1.509, 2.874, -4.49], [4.234, 4.179, -4.48], [1.732, 5.884, -4.49], [4.004, 7.186, -4.499], [2.492, 1.439, -3.657], [0.0, 5.755, -3.657], [0.0, 2.878, -3.064], [2.492, 7.194, -3.064], [0.757, 4.445, -2.24], [3.249, 2.75, -2.24], [0.979, 1.439, -2.24], [3.249, 0.128, -2.24], [0.757, 7.066, -2.24], [3.471, 5.755, -2.24], [2.492, 4.316, -1.417], [0.0, 0.0, -1.417], [2.492, 1.439, -0.823], [0.0, 5.755, -0.823], [4.228, 1.311, 0.0], [1.736, 3.006, 0.0], [4.005, 4.316, 0.0], [1.736, 5.627, 0.0], [4.228, 7.322, 0.0], [1.513, 8.633, 0.0], [0.0, 2.878, 0.823], [2.492, 7.194, 0.823], [2.492, 4.316, 1.417], [4.984, 8.633, 1.417], [3.249, 5.884, 2.24], [0.757, 4.188, 2.24], [3.471, 2.878, 2.24], [0.757, 1.567, 2.24], [3.249, 8.505, 2.24], [0.979, 7.194, 2.24], [0.0, 5.755, 3.064], [2.492, 1.439, 3.064], [0.0, 2.878, 3.657], [2.492, 7.194, 3.657], [1.731, 2.743, 4.491], [4.239, 4.451, 4.486], [1.507, 5.76, 4.497], [4.229, 7.07, 4.506], [1.736, 0.126, 4.518], [4.005, 1.445, 4.509], [2.498, 4.314, 5.218], [4.981, 8.638, 5.335], [0.003, 5.776, 5.917], [2.487, 1.429, 5.918], [3.231, 5.664, 6.717], [3.25, 3.022, 6.725], [3.49, 0.013, 6.775], [0.765, 7.316, 6.786], [0.77, 1.335, 6.792], [0.933, 4.3, 6.756], [2.503, 7.214, 7.611], [4.951, 2.878, 7.607], [2.488, 4.35, 7.96], [0.01, 8.638, 8.194], [1.757, 8.516, 8.986], [4.247, 1.61, 9.023], [4.02, 7.201, 9.053], [1.754, 5.781, 9.071], [4.129, 4.258, 9.105], [1.621, 2.96, 9.121], [2.501, 1.393, 9.94], [0.017, 5.828, 10.047], [2.567, 7.318, 10.449], [0.036, 2.813, 10.458], [2.473, 4.323, 10.498], [3.274, 0.209, 11.285], [0.874, 7.094, 11.259], [1.044, 1.507, 11.308], [0.704, 4.448, 11.335], [3.323, 5.827, 11.439], [3.423, 2.909, 11.455], [5.014, 8.612, 12.179], [2.517, 1.616, 12.696], [1.639, 5.997, 12.748], [4.231, 4.333, 12.745], [3.435, 9.199, 15.013], [0.827, 4.876, 15.064], [3.266, 3.456, 15.101], [0.953, 7.825, 14.856], [0.86, 2.022, 15.23], [3.488, 6.383, 15.113], [4.01, 7.81, 17.471], [1.487, 3.516, 17.652], [3.922, 2.038, 17.54], [1.426, 6.42, 17.448], [1.478, 0.615, 17.673], [4.006, 4.961, 17.486], [0.876, 2.088, 20.173], [3.268, 6.396, 19.903]]}}, {"contact_face": "(111)", "contact_strains_percent": [6.7, 6.7], "area_angstrom2": 43.0, "formula": "Ag12Ga31Mg17O54", "electron_barrier_eV": 0.52, "hole_barrier_eV": 4.11, "interface_energy_J_per_m2": -3.87, "rough_electron_barriers_at_the_semiconductors_upper_and_lower_faces_from_the_field_in_its_middle_eV": [-0.91, 1.95], "depth_of_the_deepest_atom_whose_bonding_differs_from_the_bulks_angstrom": 3.6, "k_mesh": [6, 4, 1], "largest_force_eV_per_angstrom": 0.105, "relaxation_settled": true, "thickest_mixed_layer_angstrom": 1.2, "contact_atoms": 29, "contact_atoms_over_3.6_angstrom_from_the_semiconductors": 16, "structure_from_the_learned_potential": {"lattice_angstrom": [[4.984, 0.0, 0.0], [0.0, 8.633, 0.0], [-0.54, -2.036, 31.211]], "species": ["Ag", "Ag", "Ag", "Ag", "Mg", "Mg", "Mg", "O", "O", "O", "O", "O", "O", "Mg", "Ga", "Mg", "Ga", "Ga", "O", "O", "O", "O", "O", "O", "Ga", "Ga", "Ga", "Ga", "O", "O", "O", "O", "O", "O", "Ga", "Ga", "Ga", "Ga", "O", "O", "O", "O", "O", "O", "Ga", "Ga", "Ga", "Ga", "O", "O", "O", "O", "O", "O", "Ga", "Ga", "Ga", "Ga", "O", "O", "O", "O", "O", "O", "Ga", "Ga", "Ga", "Ga", "O", "O", "O", "O", "O", "O", "Ga", "Ga", "Ga", "Ga", "O", "O", "O", "O", "O", "O", "Ga", "Ga", "Ga", "Ga", "O", "O", "O", "O", "O", "O", "Mg", "Mg", "Mg", "Mg", "Mg", "Mg", "Ag", "Ag", "Ag", "Ag", "Mg", "Mg", "Ag", "Ag", "Mg", "Mg", "Ag", "Ag", "Mg", "Mg"], "cartesian_positions_angstrom": [[4.909, 3.607, -12.521], [2.559, 7.823, -12.506], [0.061, 0.672, -12.017], [2.465, 4.862, -11.597], [5.01, 5.868, -10.282], [2.584, 1.217, -10.307], [0.104, 2.893, -9.457], [1.805, 5.623, -9.587], [4.35, 4.542, -9.003], [1.938, 2.658, -9.158], [4.404, 7.111, -8.968], [4.126, 1.307, -9.112], [1.77, 0.096, -8.973], [2.531, 7.046, -8.541], [0.083, 0.016, -8.177], [2.53, 4.267, -8.286], [-0.054, 5.689, -7.546], [2.533, 1.473, -7.655], [3.181, 5.75, -6.851], [0.899, 7.231, -6.843], [3.484, 8.606, -6.767], [0.98, 4.294, -6.766], [0.786, 1.306, -6.744], [3.293, 2.986, -6.748], [0.003, 2.879, -5.9], [2.511, 7.206, -5.783], [4.985, 0.042, -5.347], [2.476, 4.293, -5.398], [1.724, 8.502, -4.486], [4.225, 1.567, -4.478], [1.506, 2.875, -4.492], [4.21, 4.217, -4.521], [1.754, 5.87, -4.482], [4.044, 7.216, -4.502], [2.492, 1.439, -3.657], [0.0, 5.755, -3.657], [0.0, 2.878, -3.064], [2.492, 7.194, -3.064], [0.757, 4.445, -2.24], [3.249, 2.75, -2.24], [0.979, 1.439, -2.24], [3.249, 0.128, -2.24], [0.757, 7.066, -2.24], [3.471, 5.755, -2.24], [2.492, 4.316, -1.417], [0.0, 0.0, -1.417], [2.492, 1.439, -0.823], [0.0, 5.755, -0.823], [4.228, 1.311, 0.0], [1.736, 3.006, 0.0], [4.005, 4.316, 0.0], [1.736, 5.627, 0.0], [4.228, 7.322, 0.0], [1.513, 8.633, 0.0], [0.0, 2.878, 0.823], [2.492, 7.194, 0.823], [2.492, 4.316, 1.417], [4.984, 8.633, 1.417], [3.249, 5.884, 2.24], [0.757, 4.188, 2.24], [3.471, 2.878, 2.24], [0.757, 1.567, 2.24], [3.249, 8.505, 2.24], [0.979, 7.194, 2.24], [0.0, 5.755, 3.064], [2.492, 1.439, 3.064], [0.0, 2.878, 3.657], [2.492, 7.194, 3.657], [1.734, 2.739, 4.529], [4.235, 4.417, 4.557], [1.515, 5.768, 4.518], [4.219, 7.06, 4.51], [1.74, 0.119, 4.561], [4.021, 1.442, 4.558], [2.488, 4.322, 5.307], [4.972, 8.61, 5.315], [0.015, 5.77, 5.882], [2.495, 1.408, 5.9], [0.803, 1.374, 6.864], [3.321, 5.648, 6.778], [3.203, 2.938, 6.832], [0.746, 7.322, 6.768], [3.514, -0.004, 6.828], [1.073, 4.354, 6.748], [4.98, 2.967, 7.378], [2.464, 7.184, 7.568], [2.624, 4.311, 8.216], [0.071, -0.0, 8.178], [1.822, 8.446, 8.962], [4.43, 4.088, 8.839], [4.535, 1.39, 9.37], [2.002, 5.882, 9.011], [1.972, 3.214, 9.667], [4.325, 7.409, 9.51], [0.17, 5.693, 9.649], [2.613, 1.399, 9.702], [2.573, 7.165, 10.41], [0.13, 2.973, 10.331], [2.533, 4.022, 11.485], [4.937, 8.716, 10.968], [2.22, 0.616, 12.421], [4.969, 5.045, 12.347], [2.379, 6.369, 13.05], [4.513, 2.197, 12.922], [1.913, 3.008, 14.224], [4.748, 7.707, 13.786], [4.288, 4.485, 15.023], [2.084, 0.082, 15.194], [4.515, 1.621, 15.836], [1.864, 5.868, 15.86], [2.085, 3.036, 16.944], [4.388, 7.337, 16.466], [1.906, 0.126, 17.956], [4.504, 4.455, 17.816]]}, "structure_relaxed_in_r2scan": {"lattice_angstrom": [[4.984, 0.0, 0.0], [0.0, 8.633, 0.0], [-0.385, -1.969, 31.25]], "species": ["Ag", "Ag", "Ag", "Ag", "Mg", "Mg", "Mg", "O", "O", "O", "O", "O", "O", "Mg", "Ga", "Mg", "Ga", "Ga", "O", "O", "O", "O", "O", "O", "Ga", "Ga", "Ga", "Ga", "O", "O", "O", "O", "O", "O", "Ga", "Ga", "Ga", "Ga", "O", "O", "O", "O", "O", "O", "Ga", "Ga", "Ga", "Ga", "O", "O", "O", "O", "O", "O", "Ga", "Ga", "Ga", "Ga", "O", "O", "O", "O", "O", "O", "Ga", "Ga", "Ga", "Ga", "O", "O", "O", "O", "O", "O", "Ga", "Ga", "Ga", "Ga", "O", "O", "O", "O", "O", "O", "Ga", "Ga", "Ga", "Ga", "O", "O", "O", "O", "O", "O", "Mg", "Mg", "Mg", "Mg", "Mg", "Mg", "Ag", "Ag", "Ag", "Ag", "Mg", "Mg", "Ag", "Ag", "Mg", "Mg", "Ag", "Ag", "Mg", "Mg"], "cartesian_positions_angstrom": [[4.902, 3.757, -12.521], [2.498, 7.988, -12.598], [0.035, 0.812, -12.073], [2.458, 5.05, -11.642], [5.003, 5.841, -10.259], [2.567, 1.18, -10.304], [0.086, 2.883, -9.543], [1.789, 5.613, -9.524], [4.351, 4.51, -8.962], [1.905, 2.632, -9.138], [4.408, 7.09, -8.925], [4.1, 1.318, -9.055], [1.771, 0.08, -8.926], [2.534, 7.034, -8.523], [0.08, 0.014, -8.169], [2.524, 4.24, -8.289], [-0.049, 5.675, -7.546], [2.534, 1.468, -7.663], [3.189, 5.735, -6.803], [0.877, 7.231, -6.781], [3.48, 8.602, -6.726], [0.979, 4.295, -6.724], [0.788, 1.299, -6.708], [3.281, 2.976, -6.71], [0.003, 2.871, -5.904], [2.509, 7.205, -5.773], [4.988, 0.029, -5.356], [2.48, 4.294, -5.407], [1.721, 8.499, -4.455], [4.232, 1.556, -4.45], [1.508, 2.879, -4.463], [4.206, 4.211, -4.488], [1.758, 5.867, -4.451], [4.039, 7.216, -4.468], [2.492, 1.439, -3.657], [0.0, 5.755, -3.657], [0.0, 2.878, -3.064], [2.492, 7.194, -3.064], [0.757, 4.445, -2.24], [3.249, 2.75, -2.24], [0.979, 1.439, -2.24], [3.249, 0.128, -2.24], [0.757, 7.066, -2.24], [3.471, 5.755, -2.24], [2.492, 4.316, -1.417], [0.0, 0.0, -1.417], [2.492, 1.439, -0.823], [0.0, 5.755, -0.823], [4.228, 1.311, 0.0], [1.736, 3.006, 0.0], [4.005, 4.316, 0.0], [1.736, 5.627, 0.0], [4.228, 7.322, 0.0], [1.513, 8.633, 0.0], [0.0, 2.878, 0.823], [2.492, 7.194, 0.823], [2.492, 4.316, 1.417], [4.984, 8.633, 1.417], [3.249, 5.884, 2.24], [0.757, 4.188, 2.24], [3.471, 2.878, 2.24], [0.757, 1.567, 2.24], [3.249, 8.505, 2.24], [0.979, 7.194, 2.24], [0.0, 5.755, 3.064], [2.492, 1.439, 3.064], [0.0, 2.878, 3.657], [2.492, 7.194, 3.657], [1.74, 2.74, 4.484], [4.228, 4.422, 4.52], [1.514, 5.747, 4.499], [4.227, 7.055, 4.477], [1.736, 0.113, 4.516], [4.009, 1.429, 4.504], [2.485, 4.304, 5.326], [4.975, 8.608, 5.303], [0.013, 5.726, 5.893], [2.499, 1.413, 5.889], [0.786, 1.346, 6.738], [3.29, 5.656, 6.733], [3.216, 2.96, 6.768], [0.733, 7.296, 6.735], [3.515, -0.019, 6.762], [1.037, 4.294, 6.751], [4.945, 2.887, 7.512], [2.449, 7.199, 7.545], [2.593, 4.338, 8.205], [0.081, 0.015, 8.143], [1.832, 8.491, 8.875], [4.384, 4.178, 8.837], [4.504, 1.584, 9.052], [1.983, 5.934, 8.98], [1.918, 3.218, 9.593], [4.326, 7.51, 9.499], [0.144, 5.748, 9.679], [2.62, 1.42, 9.678], [2.554, 7.212, 10.403], [0.091, 3.002, 10.347], [2.51, 4.06, 11.466], [4.907, 8.675, 11.091], [2.232, 0.619, 12.382], [4.964, 5.05, 12.361], [2.418, 6.366, 13.09], [4.492, 2.183, 12.934], [1.896, 3.056, 14.198], [4.786, 7.685, 13.866], [4.274, 4.536, 15.062], [2.104, 0.18, 15.179], [4.532, 1.682, 15.844], [1.798, 5.908, 15.827], [2.083, 3.084, 16.912], [4.252, 7.322, 16.487], [2.0, 0.246, 17.976], [4.544, 4.546, 17.866]]}}], "notes_on_the_results": {"notes": ["in cells 1 and 2 one or more of the contact's atoms have at least four O neighbours, as in their oxide, which the mixed layer's thickness can miss; the barrier is that of this reacted interface", "in cells 1 and 2 the two interfaces together hold much more O than the semiconductor's formula gives, as the search could add and remove atoms; a real contact with less O to draw on could have another barrier", "at electron barriers under 0.27 eV the Fermi level is inside r²SCAN's own conduction band, whose electrons may hold the barrier up", "in 1 of its 2 cells the two crystals have mixed, so the interface isn't abrupt: the barrier there is that of the mixed layer found, and not of the contact's own crystal and face, and the interface energy includes the heat of that reaction, as far as this thin cell and short search let it go", "the search could add or remove atoms at the chemical potentials given, as if from a reservoir, and the interface energy includes what that gained; had the two crystals been their only source, with pure elements left over, the same cells would give −1.37 J/m², or less if those elements reacted in turn", "in cell 1 the thin contact has sheared, changed its structure or lost its order, as most atoms in its middle have left its crystal's sites, and the interface energy includes what that gained"]}, "run_times": ["structure search with the learned potential PET-MAD, 2 runs (114 to 135 atoms): 688 to 783 s each on 16 vCPUs (AMD EPYC).", "r²SCAN relaxation in our DFT code, 2 runs (114 to 135 atoms): 143 to 184 s each on 16 vCPUs (Intel Xeon).", "r²SCAN single point in our DFT code (135 atoms): 924 s on 16 vCPUs (Intel Xeon).", "r²SCAN single point in our DFT code (114 atoms): 138 s on 16 vCPUs (Intel Xeon)."]}